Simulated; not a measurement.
{"formula": "CsKS", "space_group": "Pnma", "property": "Bader charges", "method": {"name": "r²SCAN+rVV10, with Bader's analysis of the density", "program": "our DFT code", "known_error": "In our tests on over 100 crystals, our DFT code's and VASP's mean charges of an element differed by 0.01 e in the median, and by about 0.3 e at most, in perchlorates, where our DFT code's match a calculation with all the electrons."}, "notes": ["A Bader charge is not an oxidation state: in a salt it's usually smaller, and in an alloy it also counts how the atoms share the space.", "Our own script averages the atoms' charges, and gives any maximum of the density on a bond between two like atoms of a non-metal or metalloid to those atoms.", "The remaining notes are on the crystal's structure and ground state.", "The gap in r²SCAN+rVV10 is typically 20 to 30% too narrow, by our tests."], "caution": "The crystal's structure or ground state is in some doubt; see the notes after the results.", "structure": {"cell": {"a": 8.52, "b": 5.145, "c": 9.302}, "sites": [["Cs", "4c", 0.0164, 0.25, 0.1816], ["K", "4c", 0.1483, 0.25, 0.5771], ["S", "4c", 0.2783, 0.25, 0.8945]], "relaxed_in": "r²SCAN+rVV10", "starting_structure": "a calculated one from the Alexandria database"}, "values": {"mean_charges_e": {"Cs": 0.74, "K": 0.77, "S": -1.51}, "mean_basin_volumes_Å3": {"Cs": 39.1, "K": 21.4, "S": 41.5}}, "ground_state": {"method": "r²SCAN+rVV10", "program": "our DFT code", "energy_above_hull_meV_per_atom": 0, "magnetic_order": "none"}, "notes_on_the_results": {"notes": ["The remaining notes are on the crystal's structure and ground state.", "Learned potentials relaxed some other structures of this formula and put them higher, and DFT didn't calculate them, so one may still be lower."]}, "run_times": {"this_property": ["Our DFT code, r²SCAN+rVV10 single point with Bader charges (12 atoms, 90 k-points): 22 s on 4 vCPUs (Intel Xeon)."]}}